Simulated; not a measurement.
{"formula": "PbCl2", "space_group": "Pnma", "property": "the gap and the moments in a hybrid functional", "method": {"name": "a hybrid functional, starting from the crystal as relaxed in r²SCAN+rVV10", "program": "dft", "settings": {"hybrid": "r2SCANh"}, "run_in": "r²SCANh", "as_run": ["The DFT code calculated the crystal as relaxed in r²SCAN+rVV10, with no atom moved, in r²SCANh, which has 10% exact exchange at every range, with the rest of exchange and correlation from r²SCAN."], "in_general": "Bands and any moments are made self-consistent in the hybrid from the ground state's magnetic order, with atoms held and without spin–orbit coupling. The less a crystal screens, the more exact exchange it needs. In our tests against 125 nonmagnetic solids' measured gaps, HSE06 was mostly nearer where PBE0 gave under 5 eV, which averaged 0.5 too wide. PBE0 was nearer above. Beyond 6.5 eV both fell short. The DFT code gives the levels and the moments, and our own scripts find the band edges among them.", "caveats": ["Spin–orbit coupling, which is left out, may narrow this gap. In our tests on 186 insulators with lead, pooled over methods from PBE and r²SCAN to hybrids and G₀W₀, it took 0.3 eV off the gap in the median, and up to 1.4."]}, "notes": ["The DFT code calculated the crystal as relaxed in r²SCAN+rVV10, with no atom moved, in r²SCANh, which has 10% exact exchange at every range, with the rest of exchange and correlation from r²SCAN."], "structure": {"cell": {"a": 7.565, "b": 4.52, "c": 9.05}, "sites": [["Pb", "4c", 0.2382, 0.25, 0.0966], ["Cl", "4c", 0.0208, 0.25, 0.8382], ["Cl", "4c", 0.1422, 0.25, 0.4247]], "relaxed_in": "r²SCAN+rVV10", "starting_structure": "a measured one from the Crystallography Open Database"}, "values": {"band_gap_by_r²SCANh_in_eV": 4.9}, "notes_on_the_results": {"notes": ["Band gap (r²SCANh): 4.90 eV, indirect, from the zone-boundary point k = (0, 0.5, 0) to a point near k = (0.36, 0.26, 0.02). The least direct gap is 5.04 eV, at a point near k = (0.33, 0.31, 0). Spin–orbit coupling, which is left out, may narrow this gap. In our tests on 186 insulators with lead, pooled over methods from PBE and r²SCAN to hybrids and G₀W₀, it took 0.3 eV off the gap in the median, and up to 1.4. r²SCAN+rVV10's own gap is 4.25 eV, and its least direct gap is 4.38 eV. Here k is in the reciprocal axes of the conventional cell."]}, "run_times": {"this_calculation": ["r²SCANh single point with band energies (12 atoms, 16 k-points, bands at 9 k-points): 2.3 min on 16 vCPUs (AMD EPYC)."]}}